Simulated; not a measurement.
{"formula": "BiScS2", "space_group": "P3m1", "property": "electric field gradients and quadrupole couplings", "method": {"name": "r²SCAN+rVV10", "program": "dft", "known_error": "In our tests on 74 crystals, 83 quadrupole couplings of various elements lay typically 10% from the measured ones, and within 25% four times in five, though small ones can be far off."}, "notes": ["The gradients are for atoms at rest. Vzz is the tensor's principal value of largest size. A coupling is the size of eQVzz/h, for the isotope's tabulated quadrupole moment Q (Stone, IAEA, INDC(NDS)-0833, 2021, and for Bi arXiv:2503.19488). A site's number counts its element's sites in the structure's order. The gradients are calculated with harder PAW data than usual, which can change the gradients at elements other than Bi by about a tenth.", "Spin–orbit coupling is left out, which can move the gradients at and beside Bi. In our tests it moved some heavy elements' by next to nothing, and Bi's in Bi₂Se₃ by over half."], "caution": "Some of these results are doubtful; see the notes after them.", "values": {"sites": {"Bi": {"Vzz_1e21_V_per_m2": 73.6, "asymmetry": 0.0, "Vzz_axis": "along c (towards a neighbouring S)", "isotope": "209Bi", "quadrupole_coupling_size_MHz": 751, "highest_NQR_line_MHz": 125}, "Sc": {"Vzz_1e21_V_per_m2": -0.48, "asymmetry": 0.0, "isotope": "45Sc", "quadrupole_coupling_size_MHz": 2.56, "highest_NQR_line_MHz": 0.549}, "S1": {"Vzz_1e21_V_per_m2": 9.18, "asymmetry": 0.0, "isotope": "33S", "quadrupole_coupling_size_MHz": 15.4, "highest_NQR_line_MHz": 7.71}, "S2": {"Vzz_1e21_V_per_m2": 1.68, "asymmetry": 0.0, "isotope": "33S", "quadrupole_coupling_size_MHz": 2.82, "highest_NQR_line_MHz": 1.41}}}, "structure": {"cell": {"a": 3.643, "c": 8.24}, "sites": [["Bi", "1a", 0, 0, 0], ["Sc", "1b", "1/3", "2/3", 0.4976], ["S", "1a", 0, 0, 0.3158], ["S", "1c", "2/3", "1/3", 0.6668]], "relaxed_in": "r²SCAN+rVV10", "starting_structure": "a calculated one from the Alexandria database"}, "ground_state": {"method": "r²SCAN+rVV10", "program": "dft", "energy_above_hull_meV_per_atom": 77, "magnetic_order": "none"}, "notes_on_the_results": {"notes": ["By Löwdin's projections, Bi's p orbital along the axis of Vzz holds 0.64 electrons, and the two across it 1.03 each on average. These counts move charge from anions to cations, so they compare only between sites with like neighbours, and to about 0.03 electron. In our tests such counts followed large changes of a gradient, but not always those of about 10%.", "At Sc, S1 and S2, a coarser mesh of k-points may change the gradient by up to a quarter, or by 0.04 × 10²¹ V/m² where it is small."]}, "run_times": {"this_property": ["r²SCAN+rVV10 single point with electric field gradients, 2 runs (4 atoms, 800 eV cutoff): 41 s (4,608 k-points) and 65 s (11,979 k-points) on 16 vCPUs (Intel Xeon).", "r²SCAN+rVV10 single point (4 atoms, 2,592 k-points): 33 s on 4 vCPUs (Intel Xeon).", "Together these used 30 vCPU-minutes."]}}